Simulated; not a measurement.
{"formula": "YCuS2", "space_group": "Pnma", "property": "electronic permittivity and Born charges", "method": {"name": "HSE06 perturbation theory, with the ions held, on the structure from r²SCAN", "program": "dft", "known_error": "In our tests of HSE06 on 19 crystals without moments, the electronic permittivity was typically 2% from the measured one, and at worst 35% too low."}, "notes": ["The indices and the reflectance, at normal incidence, hold well below the gap and above the vibrations, and the polarisability is by Clausius and Mossotti's relation. A single permittivity is a mean over directions, and the single index and the reflectance follow from the mean electronic permittivity. The principal indices are listed lowest first, and the birefringence is their spread.", "Tensors have x along a and y in the plane of a and b, and a Born tensor is that of the atom at its site's listed position, with a row for each direction of the field. An element's sites are numbered in the structure's order.", "The structure's stability wasn't tested in HSE06.", "The remaining notes are on the crystal's structure and ground state.", "r²SCAN puts Cu's and Ag's filled d levels too high, so such a compound's gap is typically 0.6 to 1.1 eV too narrow, and can close."], "structure": {"cell": {"a": 13.449, "b": 3.947, "c": 6.245}, "sites": [["Y", "4c", 0.1344, 0.25, 0.0023], ["Cu", "4c", 0.4564, 0.25, 0.1214], ["S", "4c", 0.2978, 0.25, 0.2562], ["S", "4c", 0.4612, 0.25, 0.7461]], "relaxed_in": "r²SCAN", "starting_structure": "a measured one from the Crystallography Open Database"}, "values": {"electronic_permittivity": 6.29, "refractive_index": 2.51, "principal_refractive_indices": [2.422, 2.548, 2.55], "birefringence": 0.128, "reflectance_below_the_gap": 0.185, "electronic_polarisability_Å3_per_formula_unit": 12.6, "electronic_permittivity_tensor": [[5.86, 0, 0], [0, 6.5, 0], [0, 0, 6.49]], "born_charges_e": [{"site": "Y", "mean": 4.01, "tensor": [[3.96, 0, 0.22], [0, 4.27, 0], [0.36, 0, 3.81]]}, {"site": "Cu", "mean": 0.7, "tensor": [[0.6, 0, -0.04], [0, 0.84, 0], [-0.02, 0, 0.67]]}, {"site": "S1", "mean": -2.4, "tensor": [[-2.55, 0, -1.01], [0, -2.42, 0], [-0.93, 0, -2.22]]}, {"site": "S2", "mean": -2.32, "tensor": [[-2.01, 0, -0.26], [0, -2.69, 0], [-0.11, 0, -2.26]]}]}, "ground_state": {"method": "r²SCAN", "program": "dft", "energy_above_hull_meV_per_atom": 0, "magnetic_order": "none"}, "run_times": {"this_property": ["HSE06 single point (16 atoms, 12 k-points): 59 s on 16 vCPUs (Intel Xeon).", "HSE06 DFPT permittivity and Born charges with their ground state (16 atoms, 12 k-points): 8.6 min on 16 vCPUs (AMD EPYC).", "HSE06 DFPT permittivity and Born charges with their ground state (16 atoms, 64 k-points): 32 min on 32 vCPUs (AMD EPYC).", "r²SCAN DFPT permittivity and Born charges with their ground state (16 atoms, 12 k-points): 3.1 min on 4 vCPUs (AMD EPYC).", "r²SCAN DFPT permittivity and Born charges with their ground state (16 atoms, 48 k-points, 384-point k-mesh for the field's response in a reduced basis): 3.9 min on 16 vCPUs (Intel Xeon).", "Together these used 21 vCPU-hours."]}}